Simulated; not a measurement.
{"formula": "TaMo3", "space_group": "P2_1/m", "property": "electric field gradients and quadrupole couplings", "method": {"name": "r²SCAN", "program": "dft", "known_error": "In our tests on 74 crystals, 83 quadrupole couplings of various elements lay typically 10% from the measured ones, and within 25% four times in five, though small ones can be far off."}, "notes": ["The gradients are for atoms at rest. Vzz is the tensor's principal value of largest size. A coupling is the size of eQVzz/h, for the isotope's tabulated quadrupole moment Q (Stone, IAEA, INDC(NDS)-0833, 2021). A site's number counts its element's sites in the structure's order.", "Spin–orbit coupling is left out, which can move the gradients at and beside Ta. In our tests it moved some heavy elements' by next to nothing, and Bi's in Bi₂Se₃ by over half."], "caution": "Some of these results are doubtful; see the notes after them.", "values": {"sites": {"Ta": {"Vzz_1e21_V_per_m2": 0.88, "asymmetry": 0.96, "isotope": "181Ta", "quadrupole_coupling_size_MHz": 67.7, "highest_NQR_line_MHz": 13.1}, "Mo1": {"Vzz_1e21_V_per_m2": 0.93, "asymmetry": 0.22, "Vzz_axis": "at 66° to its shortest bond (to Mo)", "isotope": "95Mo", "quadrupole_coupling_size_MHz": 0.496, "highest_NQR_line_MHz": 0.147}, "Mo2": {"Vzz_1e21_V_per_m2": -0.75, "asymmetry": 0.34, "Vzz_axis": "at 67° to its shortest bond (to Mo)", "isotope": "95Mo", "quadrupole_coupling_size_MHz": 0.398, "highest_NQR_line_MHz": 0.117}, "Mo3": {"Vzz_1e21_V_per_m2": -0.38, "asymmetry": 0.68, "Vzz_axis": "at 56° to its shortest bond (to Mo)", "isotope": "95Mo", "quadrupole_coupling_size_MHz": 0.204, "highest_NQR_line_MHz": 0.057}}}, "structure": {"cell": {"a": 5.286, "b": 4.505, "c": 5.509, "beta": 100.12}, "sites": [["Ta", "2e", 0.123, 0.25, 0.1849], ["Mo", "2e", 0.1283, 0.25, 0.6859], ["Mo", "2e", 0.6176, 0.25, 0.9369], ["Mo", "2e", 0.6311, 0.25, 0.4409]], "relaxed_in": "r²SCAN", "starting_structure": "a calculated one from the Alexandria database"}, "ground_state": {"method": "r²SCAN", "program": "dft", "energy_above_hull_meV_per_atom": 7, "magnetic_order": "none"}, "notes_on_the_results": {"notes": ["At Mo1, a coarser mesh of k-points changes the gradient by 8%.", "At Mo2, a coarser mesh of k-points changes the gradient by 10%.", "At Mo3, a coarser mesh of k-points changes the gradient by 19%.", "By Löwdin's projections, Mo1's d orbitals hold 5.33 electrons, and dxy + dx²−y² − (dxz + dyz)/2 − dz² is −0.03, with z along the axis of Vzz; Mo2's d orbitals hold 5.29 electrons, and dxy + dx²−y² − (dxz + dyz)/2 − dz² is +0.01, with z along the axis of Vzz; Mo3's d orbitals hold 5.23 electrons, and dxy + dx²−y² − (dxz + dyz)/2 − dz² is 0.00, with z along the axis of Vzz. These counts move charge from anions to cations, so they compare only between sites with like neighbours, and to about 0.03 electron. A positive imbalance makes Vzz more positive, but uneven p orbitals, which aren't counted, often outweigh it.", "At Ta, a coarser mesh of k-points may change the gradient by up to a quarter, or by 0.04 × 10²¹ V/m² where it is small.", "Where the asymmetry is near 1, Vzz's sign and axis say little."]}, "run_times": {"this_property": ["r²SCAN single point with electric field gradients, 2 runs (8 atoms): 22 s (1,440 k-points) and 37 s (3,040 k-points) on 16 vCPUs (Intel Xeon).", "r²SCAN single point (8 atoms, 672 k-points): 15 s on 16 vCPUs (Intel Xeon).", "Together these used 20 vCPU-minutes."]}}